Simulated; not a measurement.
{"material": "amorphous In₆₈Sn₃₂ oxide", "family": "amorphous oxide semiconductors", "design": {"base": "In", "second": "Sn", "second_percent": 32, "third": null, "third_percent": 0, "fourth": null, "fourth_percent": 0}, "nominal_atomic_percent": {"In": 25.56, "O": 62.41, "Sn": 12.03}, "method": "One cell of this glass, which learned potentials quenched from the melt and DFT then relaxed. One cell's values scatter about the glass's. Springs kept the hot anions from pairing. So fast a quench leaves more disorder than a real glass has, and the composition may really crystallise or unmix. VASP then calculated the cells in r²SCAN+rVV10 at one k-point, without spin. A cell counts as relaxed if no force is over 0.15 eV/Å. A learned potential proposes how the ions follow a strain or a field, and directions in which it slides are pinned. That can leave one cell's modulus a fifth too high. The moduli are Voigt's averages, an upper bound. Neighbours are counted within 1.32 times the cation's usual distance to its three nearest anions, and their means are over the cations. The mean bond length averages each kind of bond's median. The formation energy is from the elements' crystals and molecules, whose runs had their own cutoff and k-meshes, with no correction. The electrons' responses are plain r²SCAN's. ε∞ is from our DFT code, by perturbation theory on a 3×3×3 mesh, with the cells as VASP had relaxed them. The ions' part of κ is VASP's, with Born charges from a finite field at one k-point. The spectrum is VASP's, of independent electrons on a 3×3×3 mesh, with the empty bands raised by HSE06's shift. Tauc's line is fitted where α is 30,000 to 200,000 per cm, and no gap is given where it ends well below the cells' lowest transitions. The index is at 633 nm, from our DFT code's ε∞, with that spectrum's dispersion.", "check_against_measurements": {"summary": "Against measurements on dense films and bulk glasses of oxides and oxynitrides, this method's mean error, and its root-mean-square error in a change, were: density 1% low and 5% (45 cases); Young's modulus 18% low and 21% (29 cases); index 1% high and 3% (34 cases); dielectric constant κ 3% low and 37% (76 cases); Tauc gap 13% low and 23% (31 cases, and 1 with no value). Over amorphous materials of all sorts, they were 1% high and 2% for 50 bond lengths, and 1% high and 13% for 53 coordination numbers. No formation energy or thermal conductivity was compared. Those cases had ε∞ from VASP's finite field at one k-point, so the index and κ with our DFT code's ε∞ haven't been compared with measurements.", "properties": {"density": {"bar": "met", "least_change_taken_as_resolved": "12%"}, "Young's modulus": {"bar": "missed, with an error in a change of 21% (23% among films), against a bar of 11% and 64% for predicting no change", "least_change_taken_as_resolved": "26%"}, "refractive index": {"bar": "missed, with an error in a change of 4.1% among films, against a bar of 3.5% and 19% for predicting no change", "least_change_taken_as_resolved": "7%"}, "dielectric constant κ": {"bar": "missed, with an error in a change of 37% (45% among films), against a bar of 15% and 90% for predicting no change", "least_change_taken_as_resolved": "57%"}, "mean bond length": {"bar": "missed, with an error in a change of 2.7% among films, against a bar of 2% and 22% for predicting no change", "least_change_taken_as_resolved": "4%"}, "mean coordination number": {"bar": "missed, with an error in a change of 13% (15% among films), against a bar of 10% and 69% for predicting no change", "least_change_taken_as_resolved": "17%"}}}, "atoms_in_the_cell": {"In": 26, "O": 63, "Sn": 12}, "density_g_per_cm3": 6.78, "youngs_modulus_gpa": 98.777, "mean_coordination": 5.605, "mean_bond_length_angstrom": 2.133, "formation_energy_ev_per_atom": -1.741, "static_dielectric_constant": 16.348, "refractive_index": 2.221, "bulk_modulus_gpa": 105.792, "shear_modulus_gpa": 36.737, "electronic_dielectric_constant": 4.545, "hse06_gap_between_levels_at_gamma_ev": 2.01, "failures": [], "structure_from_the_learned_potential": {"cubic_cell_side_angstrom": 11.001, "positions_angstrom": {"In": [[2.777, 1.848, 3.114], [1.095, 4.502, 7.61], [10.305, 6.14, 4.56], [4.144, 2.695, 8.668], [6.436, 5.814, 4.317], [2.677, 4.74, 4.14], [3.296, 0.365, 5.866], [7.442, 0.114, 8.405], [0.421, 9.435, 4.562], [9.225, 3.426, 5.607], [1.902, 7.267, 9.992], [8.1, 5.808, 7.2], [2.056, 4.324, 10.94], [7.217, 3.183, 8.969], [10.235, 2.178, 10.29], [8.664, 0.078, 5.069], [0.855, 7.29, 1.964], [4.566, 5.712, 7.414], [9.87, 5.851, 10.329], [6.535, 8.558, 7.087], [10.142, 9.373, 10.214], [4.8, 7.224, 1.702], [0.266, 3.457, 2.466], [8.01, 2.667, 2.729], [2.387, 0.654, 10.917], [5.953, 10.518, 3.25]], "O": [[5.283, 2.841, 0.311], [3.623, 0.454, 1.789], [2.376, 6.294, 0.749], [8.275, 7.779, 6.277], [3.749, 2.249, 6.569], [6.027, 10.051, 0.908], [10.367, 10.154, 6.397], [9.659, 6.582, 8.35], [8.099, 4.647, 10.236], [3.066, 4.47, 8.178], [3.539, 8.721, 1.03], [2.924, 3.778, 1.851], [2.898, 5.999, 5.816], [6.493, 6.66, 8.283], [8.199, 7.063, 0.323], [0.24, 0.216, 10.673], [0.379, 2.649, 8.427], [2.603, 2.518, 10.088], [6.701, 4.281, 2.853], [6.46, 1.36, 2.336], [0.968, 9.599, 1.853], [9.394, 1.766, 1.304], [0.893, 5.455, 9.469], [4.382, 3.144, 3.868], [7.272, 10.47, 6.443], [1.506, 3.038, 4.194], [5.785, 4.494, 5.962], [10.92, 3.96, 0.391], [9.956, 7.606, 3.002], [4.49, 9.035, 3.575], [8.525, 3.819, 7.531], [7.549, 2.097, 4.85], [7.378, 1.381, 10.105], [9.201, 9.778, 1.027], [6.676, 7.304, 2.772], [2.125, 10.932, 4.161], [0.536, 8.668, 8.569], [5.532, 4.433, 9.061], [9.568, 3.724, 3.51], [2.711, 9.65, 9.845], [5.399, 7.607, 10.638], [7.798, 9.737, 3.526], [8.738, 9.289, 8.725], [10.894, 4.729, 6.015], [4.258, 6.136, 3.477], [3.235, 7.464, 8.392], [5.266, 5.434, 0.78], [10.244, 10.875, 3.673], [0.006, 7.582, 0.025], [5.413, 7.257, 5.846], [1.819, 0.154, 7.439], [3.252, 9.237, 6.155], [9.444, 0.926, 8.722], [5.74, 9.733, 8.604], [10.09, 1.595, 5.763], [2.015, 8.137, 3.696], [0.83, 5.521, 3.153], [6.096, 1.926, 7.665], [0.105, 7.729, 5.736], [4.457, 0.501, 10.141], [1.102, 1.56, 1.747], [5.06, 0.642, 4.799], [8.362, 5.432, 5.113]], "Sn": [[4.749, 9.433, 10.349], [6.563, 6.013, 10.307], [4.975, 3.857, 1.956], [8.275, 8.275, 2.063], [5.946, 1.014, 0.438], [3.662, 7.63, 4.896], [2.341, 9.22, 7.914], [10.932, 0.958, 7.397], [9.902, 8.332, 7.303], [2.843, 9.752, 2.591], [10.58, 0.147, 1.743], [5.618, 2.475, 5.619]]}}, "structure_relaxed_by_dft": {"cubic_cell_side_angstrom": 10.988, "positions_angstrom": {"In": [[2.775, 1.84, 3.11], [1.106, 4.525, 7.605], [10.286, 6.147, 4.557], [4.145, 2.686, 8.67], [6.427, 5.809, 4.304], [2.664, 4.727, 4.18], [3.288, 0.374, 5.869], [7.429, 0.108, 8.396], [0.431, 9.44, 4.58], [9.227, 3.425, 5.591], [1.929, 7.28, 10.003], [8.084, 5.788, 7.186], [2.071, 4.324, 10.909], [7.218, 3.166, 8.977], [10.232, 2.187, 10.278], [8.66, 0.086, 5.06], [0.855, 7.277, 1.97], [4.558, 5.718, 7.424], [9.872, 5.84, 10.322], [6.533, 8.552, 7.061], [10.128, 9.352, 10.207], [4.761, 7.207, 1.683], [0.289, 3.47, 2.461], [8.002, 2.661, 2.718], [2.375, 0.647, 10.902], [5.946, 10.501, 3.268]], "O": [[5.294, 2.832, 0.32], [3.631, 0.454, 1.783], [2.402, 6.291, 0.767], [8.275, 7.763, 6.26], [3.739, 2.255, 6.574], [6.037, 10.015, 0.89], [10.357, 10.147, 6.406], [9.648, 6.561, 8.34], [8.106, 4.636, 10.231], [3.071, 4.469, 8.199], [3.523, 8.727, 1.014], [2.912, 3.754, 1.835], [2.885, 6.005, 5.835], [6.488, 6.662, 8.266], [8.186, 7.06, 0.314], [0.236, 0.216, 10.644], [0.378, 2.669, 8.414], [2.596, 2.506, 10.076], [6.694, 4.27, 2.847], [6.457, 1.341, 2.342], [0.965, 9.596, 1.841], [9.373, 1.764, 1.286], [0.908, 5.476, 9.464], [4.375, 3.146, 3.871], [7.269, 10.456, 6.427], [1.504, 3.021, 4.203], [5.76, 4.503, 5.96], [10.915, 3.968, 0.386], [9.934, 7.591, 2.991], [4.48, 9.024, 3.565], [8.494, 3.797, 7.509], [7.542, 2.099, 4.846], [7.366, 1.361, 10.107], [9.183, 9.771, 1.024], [6.647, 7.294, 2.753], [2.121, 10.923, 4.161], [0.531, 8.651, 8.56], [5.54, 4.43, 9.063], [9.566, 3.709, 3.493], [2.709, 9.629, 9.815], [5.356, 7.578, 10.597], [7.791, 9.717, 3.527], [8.72, 9.277, 8.719], [10.892, 4.735, 6.007], [4.234, 6.122, 3.475], [3.231, 7.445, 8.364], [5.27, 5.419, 0.779], [10.232, 10.854, 3.667], [0.014, 7.572, 0.035], [5.41, 7.255, 5.823], [1.813, 0.154, 7.438], [3.243, 9.227, 6.137], [9.416, 0.953, 8.704], [5.721, 9.723, 8.575], [10.099, 1.599, 5.748], [2.007, 8.132, 3.696], [0.839, 5.516, 3.163], [6.091, 1.915, 7.661], [0.116, 7.721, 5.738], [4.448, 0.502, 10.127], [1.099, 1.556, 1.737], [5.048, 0.642, 4.803], [8.35, 5.419, 5.095]], "Sn": [[4.748, 9.421, 10.324], [6.559, 6.006, 10.291], [4.962, 3.853, 1.958], [8.253, 8.27, 2.057], [5.935, 0.998, 0.448], [3.656, 7.621, 4.885], [2.327, 9.199, 7.89], [10.919, 0.972, 7.396], [9.89, 8.316, 7.299], [2.836, 9.745, 2.585], [10.56, 0.15, 1.738], [5.616, 2.478, 5.624]]}}, "run_times": ["r²SCAN response to a field in our DFT code, 4 runs (96 to 101 atoms): 29 to 35 s each on one H100."]}